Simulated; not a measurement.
{"formula": "AlAs", "space_group": "F-43m", "property": "sound speeds, the Debye temperature, and rough estimates of the thermal conductivity", "method": {"name": "Christoffel's equation for sound, starting from the crystal as relaxed in r²SCAN+rVV10", "program": "dft", "run_in": "r²SCAN+rVV10", "by_quantity": ["Debye temperature, longitudinal speed of sound, transverse speed of sound: r²SCAN+rVV10, from the elastic constants"], "in_general": "The elastic constants, from strained cells in the ground state's own method, give the speeds and the Debye temperature. Cahill's model gives the conductivity of a glass, and Slack's formula a rough one for the crystal, with no scattering calculated and the anharmonicity guessed from Poisson's ratio. In our test on 51 measured crystals, with r²SCAN's elastic constants, Slack's was typically off by a factor of 2.6, either way. The ground state's own program gives the stresses. Our own scripts fit the elastic constants to them, and apply the published formulas."}, "values": {"longitudinal_sound_speed_of_a_polycrystal_in_km/s": 6.07, "shear_sound_speed_of_a_polycrystal_in_km/s": 3.46, "Debye_mean_of_the_sound_speeds_in_km/s": 3.82, "highest_sound_speed_in_any_direction_in_km/s": 6.45, "lowest_sound_speed_in_any_direction_in_km/s": 2.85, "acoustic_impedance_of_a_polycrystal_in_MRayl": 22.6, "Debye_temperature_from_the_elastic_constants_in_K": 401, "least_lattice_thermal_conductivity_at_300_K_by_Cahill's_model_in_W/(m_K)": 0.8, "lattice_thermal_conductivity_at_300_K_by_Slack's_formula_in_W/(m_K)": 26.3}, "structure": {"cell": {"a": 5.665}, "sites": [["Al", "4a", 0, 0, 0], ["As", "4c", 0.25, 0.25, 0.25]], "relaxed_in": "r²SCAN+rVV10", "starting_structure": "a measured one from the Crystallography Open Database"}, "notes_on_the_results": {"notes": ["Sound, from the elastic constants by the DFT code's r²SCAN+rVV10: in a polycrystal 6.07 km/s lengthwise and 3.46 in shear, from a bulk modulus of 77.5 GPa, a shear modulus of 44.7 GPa and a density of 3.72 g/cm³. Its acoustic impedance is 22.6 MRayl.", "The three waves' speeds in km/s are 5.62, 3.95 and 3.95 along a. Over all directions they range from 2.85 to 6.45.", "Debye temperature: 401 K, from a mean speed of 3.82 km/s, which is over the single crystal's directions and weights the slowest waves most.", "Cahill's model gives 0.80 W/(m K) at 300 K for the conductivity that its lattice would have as a glass, which is roughly the least that it could have.", "Slack's formula gives 26 W/(m K) at 300 K, for 2 atoms in the primitive cell and a Grüneisen parameter of 1.54, which is only guessed from Poisson's ratio, 0.26. No scattering of phonons was calculated."]}, "run_times": {"this_calculation": ["r²SCAN+rVV10 relaxation in a fixed cell for the elastic constants, 2 runs (2 atoms, 7×7×7 k-mesh, 3 steps): 9 to 10 s each on 4 vCPUs (Intel Xeon)."]}}